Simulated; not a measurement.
{"formula": "K2Fe2O(C2O4)2Cl2·4H2O", "space_group": "Fdd2", "property": "orbital make-up of the electronic states", "method": {"name": "r²SCAN+U+rVV10 (U = 2.5 eV on Fe), with Löwdin's projections of the states", "program": "our DFT code", "known_error": "In our tests on eleven compounds of Cr to Ni, VASP's U, which acts on other orbitals than our DFT code's, gave the d states 1 to 9 points more of the valence edge, in one made the lowest empty state another band's, and moved the d states' centre up by up to 0.4 eV and the anion's p down by up to 0.6 in the five where those were compared, while another choice of orbitals often changes a share by 10 to 60% of itself."}, "notes": ["Our DFT code projects the states on free atoms' orbitals, made orthogonal by Löwdin's method, and our own script averages over energy, so counts and shares are approximate.", "A shell's centre is the mean energy of the middle 80% of its filled states, over all its element's atoms, and its marks are the means around their 10% and 90% points. Its count includes its share of the bonds, so a formally empty shell has one too.", "Energies are from the valence-band top, and states are counted down to −12 eV, or −17 for K 3p. A shell may have gaps between its marks, so its centre is a mean and needn't be a level. Weight in a distant band can pull a mark far out, and the centre too.", "The U lowers the filled states of the shell that it acts on and raises the empty ones, so these figures depend on its size.", "The shares of the highest filled and the lowest empty state are means over any states that are degenerate with them. Those within 0.3 eV can differ, since a flatter band nearby can outweigh that state.", "The rest of the states lies in shells that aren't named, such as most elements' outer s, or in no orbital, as between the atoms. Most metals' empty p shells aren't projected on, so their neighbours' counts and shares take in part of that weight.", "The remaining notes are on the crystal's structure and ground state.", "In our tests on oxides, the gap in r²SCAN with a U missed measured ones by 0.5 eV on average, and was about as often too wide as too narrow.", "r²SCAN+U+rVV10 can choose the wrong magnetic order, or give one to a crystal that really has none."], "caution": "Some of these results are doubtful; see the notes after them.", "structure": {"cell": {"a": 15.082, "b": 23.925, "c": 8.35}, "sites": [["K", "16b", 0.0238, 0.0788, 0], ["Fe", "16b", 0.0703, 0.4462, 0.893], ["H", "16b", 0.0233, 0.3027, 0.3624], ["H", "16b", 0.083, 0.2302, 0.1727], ["H", "16b", 0.1182, 0.491, 0.2637], ["H", "16b", 0.0812, 0.3042, 0.5124], ["C", "16b", 0.0458, 0.11, 0.6023], ["C", "16b", 0.059, 0.1383, 0.4389], ["O", "8a", 0, 0, 0.3078], ["O", "16b", 0.0102, 0.4289, 0.108], ["O", "16b", 0.0152, 0.1193, 0.3242], ["O", "16b", 0.0666, 0.3258, 0.4177], ["O", "16b", 0.0918, 0.128, 0.7155], ["O", "16b", 0.1092, 0.4883, 0.3782], ["O", "16b", 0.1131, 0.1783, 0.4334], ["Cl", "16b", 0.0721, 0.2574, 0.7545]], "relaxed_in": "r²SCAN+U+rVV10 (U = 2.5 eV on Fe)", "starting_structure": "a measured one from the Crystallography Open Database"}, "values": {"filled_shells": {"K 3p": {"electrons_per_atom": 6.0, "centre_eV": -10.69, "lower_mark_eV": -10.9, "upper_mark_eV": -10.6}, "Fe 3d": {"electrons_per_atom": 5.7, "centre_eV": -5.2, "lower_mark_eV": -7.1, "upper_mark_eV": -1.3}, "H 1s": {"electrons_per_atom": 0.4, "centre_eV": -6.5, "lower_mark_eV": -7.1, "upper_mark_eV": -3.5}, "C 2p": {"electrons_per_atom": 1.9, "centre_eV": -6.72, "lower_mark_eV": -11.0, "upper_mark_eV": -2.9}, "O 2p": {"electrons_per_atom": 4.8, "centre_eV": -3.44, "lower_mark_eV": -7.4, "upper_mark_eV": -0.9}, "Cl 3p": {"electrons_per_atom": 5.6, "centre_eV": -1.61, "lower_mark_eV": -3.3, "upper_mark_eV": -0.8}}, "shares_within_0.3_eV_of_the_valence_band_top_percent": {"O 2p": 62, "Fe 3d": 19, "Cl 3p": 13, "C 2p": 2, "the rest": 4}, "shares_within_0.3_eV_of_the_conduction_band_bottom_percent": {"Fe 3d": 82, "O 2p": 11, "C 2p": 4, "Cl 3p": 1, "the rest": 1}, "shares_of_the_highest_filled_state_percent": {"O 2p": 61, "Fe 3d": 17, "Cl 3p": 15, "C 2p": 3, "the rest": 4}, "shares_of_the_lowest_empty_state_percent": {"Fe 3d": 86, "O 2p": 6, "C 2p": 5, "Cl 3p": 2, "the rest": 1}}, "ground_state": {"method": "r²SCAN+U+rVV10", "program": "our DFT code", "energy_above_hull_meV_per_atom": 72, "magnetic_order": "antiferromagnetic"}, "notes_on_the_results": {"notes": ["What a shell has below the lowest energy that is counted, as in the 2s bands of N, O and F, is left out, so its count can be short. That limit may run through a band here, so the marks and centres of C 2p may depend on it.", "The highest energy at which K 3p holds most of the states is −10.53 eV, and the next band begins 2.20 eV above that."]}, "run_times": {"this_property": ["Our DFT code, r²SCAN+U+rVV10 single point with density of states (62 atoms, 4×4×4 k-mesh, 8×8×8 k-mesh for the density of states, spin-polarised): 20 min on 16 vCPUs (AMD EPYC)."]}}